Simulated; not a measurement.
{"formula": "ZrSe", "space_group": "P6_3/mmc", "property": "Bader charges", "method": {"name": "r²SCAN, with Bader's analysis of the density", "program": "our DFT code", "known_error": "In our tests on over 100 crystals, our DFT code's and VASP's mean charges of an element differed by 0.01 e in the median, and by about 0.3 e at most, in perchlorates, where our DFT code's match a calculation with all the electrons."}, "notes": ["A Bader charge is not an oxidation state: in a salt it's usually smaller, and in an alloy it also counts how the atoms share the space.", "Our own script averages the atoms' charges, and gives any maximum of the density on a bond between two like atoms of a non-metal or metalloid to those atoms.", "Electrons between the atoms, as in an electride, count as an atom's unless the density has a maximum there."], "structure": {"cell": {"a": 3.523, "c": 7.431}, "sites": [["Zr", "2a", 0, 0, 0], ["Se", "2c", "1/3", "2/3", 0.25]], "relaxed_in": "r²SCAN", "starting_structure": "a calculated one from the Alexandria database"}, "values": {"mean_charges_e": {"Zr": 1.44, "Se": -1.44}, "mean_basin_volumes_Å3": {"Zr": 15.6, "Se": 24.3}}, "ground_state": {"method": "r²SCAN", "program": "our DFT code", "energy_above_hull_meV_per_atom": 104, "magnetic_order": "none"}, "notes_on_the_results": {"notes": ["The remaining notes are on the crystal's structure and ground state.", "The crystal lies 104 meV per atom above another structure of this formula, one from the Materials Project in space group P-6m2."]}, "run_times": {"this_property": ["Our DFT code, r²SCAN single point with Bader charges (4 atoms, 3,249 k-points): 22 s on 4 vCPUs (AMD EPYC)."]}}